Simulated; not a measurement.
{"formula": "Mg2P2Se6", "space_group": "R-3", "property": "dielectric response", "method": {"name": "r²SCAN perturbation theory for the field, and r²SCAN+rVV10 finite displacements for the vibrations, at 0 K", "program": "dft", "known_error": "In our tests against measurements, in r²SCAN, electronic permittivities of main-group and closed-shell compounds were typically 4% too high (65 crystals), and static ones under 20 were 4% off (85, mostly measured at room temperature)."}, "notes": ["The indices and the reflectance, at normal incidence, hold well below the gap and above the vibrations, and the polarisability is by Clausius and Mossotti's relation. A single permittivity is a mean over directions, and the single index and the reflectance follow from the mean electronic permittivity. The principal indices are listed lowest first, and the birefringence is their spread.", "Tensors have x along a and y in the plane of a and b, and a Born tensor is that of the atom at its site's listed position, with a row for each direction of the field.", "The listed frequencies are harmonic, at Γ and transverse, with each degenerate set given once. Stability away from Γ wasn't calculated.", "The remaining notes are on the crystal's structure and ground state.", "The gap in r²SCAN+rVV10 is typically 20 to 30% too narrow, by our tests."], "values": {"static_permittivity": 8.66, "electronic_permittivity": 6.05, "ionic_permittivity": 2.61, "refractive_index": 2.46, "principal_refractive_indices": [2.152, 2.6, 2.6], "birefringence": 0.448, "reflectance_below_the_gap": 0.178, "electronic_polarisability_Å3_per_formula_unit": 35.8, "static_permittivity_tensor": [[10.5, 0, 0], [0, 10.5, 0], [0, 0, 5.05]], "electronic_permittivity_tensor": [[6.76, 0, 0], [0, 6.76, 0], [0, 0, 4.63]], "born_charges_e": [{"site": "Mg", "mean": 2.12, "tensor": [[2.54, 0, 0], [0, 2.54, 0], [0, 0, 1.28]]}, {"site": "P", "mean": 1.83, "tensor": [[2.4, 0.04, 0], [-0.04, 2.4, 0], [0, 0, 0.69]]}, {"site": "Se", "mean": -1.32, "tensor": [[-1.49, -0.22, -0.02], [-0.2, -1.81, -0.13], [0.05, 0.05, -0.66]]}], "infrared_active_frequencies_cm-1": [109, 112, 146, 149, 215, 261, 340, 441], "permittivity_that_each_adds": [0.0, 0.1, 0.06, 0.01, 2.02, 0.04, 0.09, 0.3], "other_optical_frequencies_cm-1": [57, 88, 126, 149, 165, 219, 221, 232, 453, 495], "highest_polar_longitudinal_frequency_cm-1": 457}, "structure": {"cell": {"a": 6.394, "c": 20.234}, "sites": [["Mg", "6c", 0, 0, 0.1677], ["P", "6c", 0, 0, 0.4451], ["Se", "18f", 0.0016, 0.3384, 0.2514]], "relaxed_in": "r²SCAN+rVV10", "starting_structure": "a measured one from the Crystallography Open Database"}, "ground_state": {"method": "r²SCAN+rVV10", "program": "dft", "energy_above_hull_meV_per_atom": 0, "magnetic_order": "none"}, "notes_on_the_results": {"notes": ["Of the 2.61 that the ions add to the mean permittivity, 2.02 comes from the vibration at 215 cm⁻¹ (kinetic energy 84% Mg and 16% Se) and 0.30 from that at 441 cm⁻¹ (81% P and 19% Se). The polar vibrations' mean frequency, weighted by what each adds and taken over inverse squares, is 225 cm⁻¹. That leaves out those under 146 cm⁻¹, which together add only 0.10.", "The lowest optical vibration's kinetic energy is 86% Se and 14% Mg, and the highest one's 96% P.", "The structure's symmetry forbids piezoelectricity."]}, "run_times": {"this_property": ["r²SCAN+rVV10 finite-difference Γ-point phonons with their ground state (10 atoms, 81 k-points): 3.2 min on 16 vCPUs (Intel Xeon).", "r²SCAN DFPT permittivity and Born charges with their ground state (10 atoms, 81 k-points, 200-point k-mesh for the field's response in a reduced basis): 2.5 min on 16 vCPUs (AMD EPYC).", "Together these used 91 vCPU-minutes."]}}